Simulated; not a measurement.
{"formula": "KYFeCl6", "space_group": "C2", "property": "magnetic ordering temperature, exchange couplings and magnons", "method": {"name": "r²SCAN+U+rVV10 (U = 2.5 eV on Fe) fit to collinear orders' energies, with a classical Monte Carlo", "program": "The DFT code and UppASD 6.0.2", "known_error": "On oxides and fluorides with a U it was mostly too low, and came within a quarter of the measured ordering temperature for 7 of 9 in our first test but only 1 of 11 in a second, where it gave 0.1 to 2 times the measured one, and it was far too high for a ferromagnetic iodide."}, "notes": ["These values belong to the calculated collinear order, which may well not be the real one, and another order would have others.", "The couplings are from the energies of collinear orders, with the relaxed crystal held. 16 runs were made, in cells of up to 36 atoms. The k-meshes have 12 to 24 points.", "The model leaves out anisotropy, which can hold a collinear order against a small gain.", "The Curie–Weiss temperature is much rougher than an ordering temperature, and can have the wrong sign where couplings compete.", "A coupling's neighbours are the number of such pairs that an atom of its first site has, on average.", "With the same couplings, quantum spins S would have mean-field and Curie–Weiss temperatures (S + 1)/S times as large as these classical ones.", "With a U the couplings and magnons may still be too strong. Classical spins order too low, which can hide that in the temperature.", "The remaining notes are on the crystal's structure and ground state.", "The crystal's structure is within 0.1 Å of space group P312.", "In our tests on five chlorides and bromides, the gap in r²SCAN with a U was up to 1.5 eV too narrow.", "r²SCAN+U+rVV10 can choose the wrong magnetic order, or give one to a crystal that really has none.", "With a U, an order of the d orbitals can distort a crystal far more than it really does."], "caution": "Some of these results are doubtful; see the notes after them.", "structure": {"cell": {"a": 6.684, "b": 11.458, "c": 6.653, "beta": 90.41}, "sites": [["K", "2a", 0, 0, 0], ["Y", "2b", 0, 0.3329, 0.5], ["Fe", "2b", 0, 0.669, 0.5], ["Cl", "4c", 0.1317, 0.5087, 0.72], ["Cl", "4c", 0.1742, 0.8113, 0.7206], ["Cl", "4c", 0.196, 0.1802, 0.7209]], "relaxed_in": "r²SCAN+U+rVV10 (U = 2.5 eV on Fe)", "starting_structure": "a calculated one from the Alexandria database"}, "values": {"curie_temperature_K": null, "mean_field_temperature_K": null, "curie_weiss_temperature_K": -0.74, "model_keeps_the_order": false, "magnon_bandwidth_meV": null, "mean_spins_with_what_they_induce_μB": {"Fe": 4.0}, "chief_couplings": [{"pair": "Fe–Fe", "distance_Å": 6.65, "neighbours": 2, "J_meV": -0.01}, {"pair": "Fe–Fe", "distance_Å": 6.68, "neighbours": 2, "J_meV": -0.04}, {"pair": "Fe–Fe", "distance_Å": 9.38, "neighbours": 4, "J_meV": -0.01}, {"pair": "Fe–Fe", "distance_Å": 9.4, "neighbours": 2, "J_meV": -0.02}]}, "ground_state": {"method": "r²SCAN+U+rVV10", "program": "dft", "energy_above_hull_meV_per_atom": 27, "magnetic_order": "ferromagnetic", "kind_of_order_is_decided_in_this_method": false}, "notes_on_the_results": {"notes": ["They are fitted to E = −Σ J e·e over pairs of unit vectors, so a positive J favours parallel spins. There are 5 couplings, out to 9.4 Å, which take in those of longer bonds. Of the couplings, 1 is too small to tell from none, and taken as none. The fit misses the energies by 0.00 meV per spin, where those energies span 0.16 meV per spin. One of the orders lies 0.16 meV per spin below the calculated order.", "All of one atom's couplings add up to: Fe −0.19 meV.", "Cooled in UppASD, the model ends in a spiral with a period of about 13 Å, 0.17 meV per spin below this order. In that state the Fe–Fe pairs at 6.68 Å that are parallel in this order have a mean cosine of −0.94, and the Fe–Fe pairs at 9.38 Å that are parallel in this order have a mean cosine of −1.00.", "In a classical Monte Carlo (UppASD) the cooled state orders at 0.36 K, against 0.52 K in mean field. Since that state isn't the collinear order that was calculated, neither of its temperatures is given as a value. The order's stiffness depends on distant couplings, which stand in for all longer ones, so the Monte Carlo's figure is rough.", "The remaining notes are on the crystal's structure and ground state.", "The crystal's relaxation began in space group P312 with 9 atoms in the primitive cell, and didn't keep that symmetry.", "The magnetic order is undecided, since the lowest states are too close to rank with confidence.", "The gap depends on the order: in r²SCAN+U+rVV10 and on the same k-points, another state, with opposed spins and no net moment, has a gap that is 0.10 eV wider."]}, "run_times": {"this_property": ["r²SCAN+U+rVV10 single point, 12 runs (spin-polarised): from 16 s (18 atoms, 24 k-points) to 51 s (36 atoms, 12 k-points) on 16 vCPUs (Intel Xeon), summing to 6.7 min.", "r²SCAN+U+rVV10 single point, 4 runs (18 atoms, 16 k-points, spin-polarised): 49 to 69 s each on 4 vCPUs (Intel Xeon), summing to 4.0 min.", "UppASD, classical Heisenberg Monte Carlo temperature scan with the model's ground state (1 spin and 5 couplings per cell, supercells of some thousands of spins): 25 s on 16 vCPUs (AMD EPYC).", "Together these used 2.1 vCPU-hours."]}}